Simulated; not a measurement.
{"formula": "YMg4Ag2", "space_group": "Cmmm", "property": "relaxed structure and formation energy", "method": {"name": "r²SCAN", "program": "dft", "known_error": "On alloys and other crystals with few anions or none in our tests, it missed measured formation enthalpies by 0.05 eV per atom and volumes by 1.5% on average. Its competing phases and elements may have used any of our builds. Put on one zero, their energies agreed within 0.13 meV per atom in nine of ten, but about one magnetic run in fifty ended in another state."}, "notes": ["A learned potential took the relaxation's first steps, and DFT finished it. No distortion of lower symmetry was looked for, except any that an order of spins or orbitals brings, so the crystal may be unstable against one.", "The hull is built from a list of measured and predicted phases of these elements, in the same method. Most of those were relaxed by a learned potential and then loosely by DFT, which in a few left the potential's cell as it was.", "In our tests the cohesive energies of 22 transition metals missed by 0.4 eV per atom on average, and a compound carries its elements' errors in proportion.", "The states at the Fermi level are averaged over about 0.1 eV.", "A label such as Mg1 counts that element's sites, in the structure's order.", "The formation energy is relative to hcp Y (ferromagnetic in r²SCAN, unlike the real metal; the moments lower that metal by about 40 meV per Y atom), hcp Mg and fcc Ag.", "Our list of phases has no other structure of this formula, so none was compared."], "structure": {"cell": {"a": 4.281, "b": 17.161, "c": 4.239}, "sites": [["Y", "2a", 0, 0, 0], ["Mg", "4i", 0, 0.3203, 0], ["Mg", "4j", 0, 0.179, 0.5], ["Ag", "4j", 0, 0.4224, 0.5]], "relaxed_in": "r²SCAN", "before_relaxation": {"source": "a calculated one from the Alexandria database", "space_group": "Cmmm", "cell": {"a": 4.301, "b": 17.165, "c": 4.297}, "sites": [["Y", "2a", 0, 0, 0], ["Mg", "4i", 0, 0.3204, 0], ["Mg", "4j", 0, 0.1794, 0.5], ["Ag", "4j", 0, 0.4216, 0.5]]}}, "values": {"formation_energy_eV_per_atom": -0.141, "energy_above_hull_meV_per_atom": 55, "cohesive_energy_eV_per_atom": 2.53, "band_gap_eV": 0.0, "states_at_fermi_level_per_eV_per_atom": 0.48, "unenhanced_sommerfeld_coefficient_mJ_per_K2_per_mol_of_atoms": 1.14, "density_g_per_cm3": 4.29, "volume_Å3_per_atom": 22.24, "magnetic_order": "none", "dimensions_of_bonding": 3, "is_polar": false, "nearest_neighbours_Å": {"Ag–Ag": 2.66, "Mg–Ag": 2.75, "Y–Ag": 3.29}, "neighbours": {"Y": "8 Ag at 3.29 Å and 8 Mg (4 at 3.73 and 4 at 3.75 Å)", "Mg1": "2 Ag at 2.75 Å, 8 Mg (4 at 3.01, 2 at 3.22 and 2 at 3.23 Å) and 2 Y at 3.75 Å", "Mg2": "2 Ag at 2.76 Å, 8 Mg (4 at 3.01, 2 at 3.22 and 2 at 3.24 Å) and 2 Y at 3.73 Å", "Ag": "1 Ag at 2.66 Å, 4 Mg (2 at 2.75 and 2 at 2.76 Å) and 4 Y at 3.29 Å"}, "lowest_mixture_of_other_formulas": [{"formula": "Mg2Ag", "space_group": "Fd-3m", "share_of_atoms": 0.429, "formation_energy_eV_per_atom": -0.16, "structure_is_from": "Alexandria"}, {"formula": "Y5Mg16Ag5", "space_group": "Cmcm", "share_of_atoms": 0.338, "formation_energy_eV_per_atom": -0.183, "structure_is_by_analogy": true}, {"formula": "YMgAg", "space_group": "P-62m", "share_of_atoms": 0.234, "formation_energy_eV_per_atom": -0.284, "structure_is_from": "the Materials Project"}], "energy_above_that_mixture_meV_per_atom": 55}, "notes_on_the_results": {"notes": ["No lower state came from starting with parallel or opposed spins."]}, "run_times": {"relaxation_and_ground_state": ["The learned potential PET-MAD, first guess at the structure, which DFT may not use (7 atoms): 22 s on 4 vCPUs (AMD EPYC).", "r²SCAN single point, 9 runs: from 11 s (7 atoms, 196 k-points, light settings) to 46 s (14 atoms, 98 k-points, spin-polarised, light settings) on 4 vCPUs (Intel Xeon), summing to 3.1 min.", "r²SCAN single point, 3 runs (14 atoms, spin-polarised, light settings): from 10 s (120 k-points) to 14 s (98 k-points) on 16 vCPUs (Intel Xeon), summing to 37 s.", "r²SCAN relaxation, 2 runs (7 atoms): 6 s (280 k-points, 5 steps) and 7 s (512 k-points, 4 steps) on 16 vCPUs (Intel Xeon).", "r²SCAN single point with band energies (7 atoms, 270 k-points, bands at 254 k-points): 6 s on 16 vCPUs (Intel Xeon).", "Together these used 29 vCPU-minutes."]}}